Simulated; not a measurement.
{"formula": "ScAgGe", "space_group": "P-6m2", "property": "Bader charges", "method": {"name": "r²SCAN, with Bader's analysis of the density", "program": "our DFT code", "known_error": "In our tests on over 100 crystals, our DFT code's and VASP's mean charges of an element differed by 0.01 e in the median, and by about 0.3 e at most, in perchlorates, where our DFT code's match a calculation with all the electrons."}, "notes": ["Sites are numbered by element in the order of the structure's list, and are given only where an element's atoms differ by 0.05 e or more.", "A Bader charge is not an oxidation state: in a salt it's usually smaller, and in an alloy it also counts how the atoms share the space.", "Our own script averages the atoms' charges, and gives any maximum of the density on a bond between two like atoms of a non-metal or metalloid to those atoms.", "Electrons between the atoms, as in an electride, count as an atom's unless the density has a maximum there."], "structure": {"cell": {"a": 4.342, "c": 6.892}, "sites": [["Sc", "1a", 0, 0, 0], ["Sc", "1b", 0, 0, 0.5], ["Ag", "2h", "1/3", "2/3", 0.205], ["Ge", "2i", "2/3", "1/3", 0.298]], "relaxed_in": "r²SCAN", "starting_structure": "a guess, made by putting other elements into a known structure and scaling its cell"}, "values": {"mean_charges_e": {"Sc": 1.57, "Ag": -0.8, "Ge": -0.78}, "charges_of_unlike_sites_e": {"Sc1": 1.61, "Sc2": 1.54}, "mean_basin_volumes_Å3": {"Sc": 11.9, "Ag": 22.1, "Ge": 22.3}}, "ground_state": {"method": "r²SCAN", "program": "our DFT code", "energy_above_hull_meV_per_atom": 120, "magnetic_order": "none"}, "notes_on_the_results": {"notes": ["The remaining notes are on the crystal's structure and ground state.", "The crystal lies 120 meV per atom above another structure of this formula, one from the Materials Project in space group P-62m."]}, "run_times": {"this_property": ["Our DFT code, r²SCAN single point with Bader charges (6 atoms, 1,008 k-points): 14 s on 4 vCPUs (AMD EPYC)."]}}